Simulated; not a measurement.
{"property": "adsorption energy", "adsorbate": "benzotriazole", "adsorbate_name": "benzotriazole", "adsorbate_formula": "C6H5N3", "surface": "bare monoclinic WO₃(001)", "series": ["Adsorption of aromatic rings on bare monoclinic WO₃(001), changing the ring", "Adsorption of benzotriazole on bare oxides, changing the oxide"], "definition": "The energy of the slab with one adsorbate, less those of the relaxed clean slab and the free adsorbate, so that a negative one means binding. It has no zero-point, thermal or spin–orbit term.", "method": "Plane-wave PAW DFT, with a dipole correction and Gaussian smearing of 0.01 eV, extrapolated to none. r²SCAN+rVV10 relaxed the slabs at a cutoff of 570 eV with a shifted 2×2 mesh. rev-vdW-DF2, RPBE-D3, HSE06-D3 and ωB97M-V are self-consistent single points on those structures, at 510 eV (570 for ωB97M-V). D3 is the dftd3 library's, with zero damping for RPBE and Becke–Johnson damping for HSE06. The free adsorbate is in a box, at Γ, relaxed from a conformer that the learned potential OrbMol chose. The DFT code's cutoffs are the middle of a smooth edge, and its single points have its search for lower electronic states. The slab's runs have no spin, and that with the adsorbate was tested for a magnetic state.", "slab": "The slab was cut from the bulk crystal, with 4 layers of octahedra, of which the lowest 2 are held. Half of the outer W keep their upright O. Its back is bare and relaxed. Its cell has 96 O and 32 W, and one adsorbate on one side, which is 0.92 per nm².", "search": "The learned potential PET-MAD with D3 and another learned potential proposed poses from 240 starts and 64 further moves. DFT took a few steps in 10 trials, and went on to relax 5. The search was for the whole molecule, and didn't look for its reactions, whose products may lie much lower. Starts were put in contact, so a barrier may lie between the gas and a structure here.", "known_errors": "Against 25 measured energies of small molecules on bare MgO, TiO₂ and ZnO, r²SCAN+rVV10 passed our check. It missed them by 0.12 eV on average (20% of their mean), always binding too strongly, and changes between like cases by 0.08 eV (23%). The other methods' errors in the energies were 9% in rev-vdW-DF2, 17% in RPBE-D3, 24% in HSE06-D3 and 19% in ωB97M-V. In 76 adsorptions of molecules on silicon and, less often, its oxide and nitride, mostly weak ones, the mean differences from our values corrected to CCSD(T) were 8% (0.05 eV) for r²SCAN+rVV10, 10% for rev-vdW-DF2, 12% for ωB97M-V, 15% for RPBE-D3 and 17% for HSE06-D3. In 70 random cases, two searches that were at least as thorough as this one differed by over 0.05 eV in five (by up to 1.2 eV, or about 50%), and in a sixth only one of them found a minimum with the molecule whole. So a lower structure is missed in a few per cent or more. In 25 cases, 1.3 to 2 times the area moved the energy by 0.02 eV on average (1%), and 0.19 at most. In 27 cases on nine crystalline faces, a slab half as thick again moved it by 0.01 eV on average (1%) and 0.08 at most, but on rutile TiO₂(110) the thickness moved it by up to 0.3 eV (12%).", "notes": ["The crystal's relaxed lattice is up to 2.5% from the measured one (Acta Cryst. B 25, 1420), and the slab's W planes lie 3 to 4% further apart than in that relaxed crystal."], "adsorption_energy_eV": {"r²SCAN+rVV10": -1.52, "rev-vdW-DF2": -1.33, "RPBE-D3": -1.06, "HSE06-D3": -1.36, "ωB97M-V": -1.47}, "agreement": "The 5 functionals agree on the sign. They span 0.46 eV, or 30% of r²SCAN+rVV10's value.", "log10_of_the_desorption_rate_per_s": {"about": "Only an estimate, which takes the binding energy for the barrier. Its prefactor of 1e16 per second is assumed, and could be off by two or three powers of ten. Each 0.1 eV of error in the energy is about another, and r²SCAN+rVV10 mostly binds too strongly, so the true rate is probably higher, and may lie outside the range. A reaction may come first.", "150 °C": {"r²SCAN+rVV10": -2, "range_over_the_functionals": [-2, 3]}, "300 °C": {"r²SCAN+rVV10": 3, "range_over_the_functionals": [3, 7]}}, "in_r²SCAN+rVV10": {"geometry": {"about": "A bond here is a distance within 0.4 Å of the sum of two covalent radii, or 0.3 Å with H.", "binding": "1 of its N is bonded to 1 W of the surface. It donates 1 hydrogen bond.", "bonds_to_the_surface": {"adsorbate N (which had bonds to 2 N) to surface W (which had bonds to 5 O)": {"ang": [2.36], "bond_index_ICOBI": [0.27]}}, "hydrogen_bonds_ang": [{"adsorbate N–H···O": 1.74}], "height_of_its_lowest_N_over_the_outermost_O_ang": 0.01, "its_most_changed_bonds_free_and_adsorbed_ang": {"N–H": [[1.005, 1.026]], "N–N": [[1.359, 1.345], [1.288, 1.291]], "C–N": [[1.376, 1.362], [1.358, 1.352]]}, "angles_free_and_adsorbed_deg": {"at its bonded N": [[108.7], [110.8]]}, "largest_move_in_the_slab_but_for_H_ang": {"O": 0.18}, "shortest_distance_to_its_periodic_images_ang": 6.61}, "parts_of_the_energy_eV": {"straining_the_slab": 0.27, "straining_the_adsorbate": 0.06, "joining_the_two_in_those_shapes": -1.85}, "rVV10's_term_within_the_whole_eV": -0.39, "bader_charges_e": {"net_on_the_adsorbate's_atoms": 0.09, "at_its_closest_bonds_before_and_after": {"adsorbate N (which had bonds to 2 N)": [-0.05, -0.2], "surface W (which had bonds to 5 O)": [3.13, 3.16]}}, "dipole_of_the_free_adsorbate_debye": 4.06, "shift_of_the_vacuum_level_on_adsorption_eV": -1.35, "other_relaxed_structures": [{"binding": "1 of its N is bonded to 1 W of the surface.", "closest_bonds": ["adsorbate N (which had bonds to 1 C and 1 N) to surface W (which had bonds to 5 O), 2.34 Å"], "energy_from_the_same_zero_eV": -1.49}, {"binding": "No atom of it is within bonding distance of the surface. It donates 1 hydrogen bond.", "energy_from_the_same_zero_eV": -0.72}], "structure": {"about": "In Å, from the slab's nearest atom, with z along the outward normal.", "cell_ang": [[10.416, 0.0, 0.0], [-0.042, 10.416, 0.0], [0.0, 0.0, 37.0]], "adsorbate": ["C 4.43 -1.97 4.22", "C 3.21 -1.28 4.41", "C 2.34 -1.03 3.37", "C 2.73 -1.50 2.12", "N 2.16 -1.46 0.89", "N 2.97 -2.07 0.01", "N 4.04 -2.51 0.60", "C 3.94 -2.19 1.92", "C 4.81 -2.44 2.98", "H 5.07 -2.13 5.07", "H 2.97 -0.93 5.40", "H 1.41 -0.49 3.52", "H 1.30 -1.00 0.58", "H 5.74 -2.97 2.82"], "nearest_atoms_of_the_slab": ["O 0.00 0.00 0.00", "W 2.72 -2.31 -2.32", "O 3.79 -3.77 -1.91", "O 1.51 -0.82 -2.10", "O 4.14 -1.11 -2.28", "O 1.19 -3.37 -1.76", "W 0.08 0.33 -1.68", "O 4.90 0.30 -0.01", "O 5.24 -5.25 -0.01", "O 6.47 -3.41 -1.65", "W 5.33 -4.89 -1.66", "O 1.22 1.82 -1.66", "W 5.21 0.40 -1.67", "O -1.15 -1.11 -2.25"]}}, "orbital_levels_from_the_vacuum_eV": {"about": "A thin slab's edges differ from a thick crystal's, and may be those of either face. An empty level within 1.2 eV of the vacuum is left out.", "r²SCAN+rVV10": {"clean_slab_over_the_whole_zone": {"highest_filled": -8.24, "lowest_empty": -6.9}, "free_adsorbate": {"highest_filled": -6.32, "lowest_empty": -2.14}, "clean_slab_on_the_mesh": {"highest_filled": -8.37, "lowest_empty": -6.31}, "with_the_adsorbate_on_the_mesh": {"highest_filled": -6.29, "lowest_empty": -4.96, "shares_of_those_on_the_adsorbate": [0.99, 0.0]}}, "HSE06": {"clean_slab_over_the_whole_zone": {"highest_filled": -8.99, "lowest_empty": -6.78}, "free_adsorbate": {"highest_filled": -6.76, "lowest_empty": -1.8}, "clean_slab_on_the_mesh": {"highest_filled": -9.12, "lowest_empty": -6.17}, "with_the_adsorbate_on_the_mesh": {"highest_filled": -6.7, "lowest_empty": -4.82, "shares_of_those_on_the_adsorbate": [0.99, 0.0]}}}, "runs_below": "They are those on the slab with its adsorbate, and any that ran out of memory. The references' had like inputs, and are left out with their warnings. The first steps were stopped after six on purpose, which the DFT code can call a failure.", "run_times": ["relaxations with a learned potential, and not DFT (142 atoms): 41 s on one shared H100.", "search for poses with the learned potential PET-MAD-S 1.6.0 and D3 (142 atoms): 2,149 s on 16 vCPUs (AMD EPYC).", "r²SCAN+rVV10 first steps from several poses in the DFT code, 3 runs (142 atoms): 937 to 979 s each on 8 vCPUs (AMD EPYC, Intel Xeon).", "r²SCAN+rVV10 relaxation, 5 runs (142 atoms): 242 to 1,631 s each on 8 vCPUs (AMD EPYC, Intel Xeon).", "r²SCAN+rVV10 single point, 3 runs (142 atoms): 905 to 1,149 s each on 16 vCPUs (AMD EPYC, Intel Xeon).", "rev-vdW-DF2 and RPBE single points (142 atoms): 135 s on 8 vCPUs (AMD EPYC).", "HSE06 single point (142 atoms): 1,303 s on 16 vCPUs (Intel Xeon).", "run in the DFT code that needed more memory: 2,619 s on 16 vCPUs (Intel Xeon).", "ωB97M-V single point (142 atoms): 6,967 s on 32 vCPUs (Intel Xeon)."]}